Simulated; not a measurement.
{"formula": "Ba3Au3Sn", "space_group": "C2/m", "property": "Mössbauer parameters", "of": {"nucleus": "119Sn"}, "method": {"name": "r²SCAN", "program": "dft", "known_error": "In our tests its isomer shifts missed 27 measured ones by 0.12 mm/s on average, and its splittings were typically a quarter off, and too large for tin(II)."}, "notes": ["The parameters are for atoms at rest. Velocities are for the γ ray of 23.87 keV. The splitting has the sign of eQVzz, for the excited level's tabulated quadrupole moment Q of −132 mb (Stone, IAEA, INDC(NDS)-0833, 2021).", "The isomer shift is against CaSnO₃ or SnO₂, from the density at the nucleus by a straight line that is fitted to the measured shifts of 27 sites. How well it ranks similar crystals hasn't been tested.", "Spin–orbit coupling is left out, which can move the gradients at and beside Au and Sn. In our tests it moved some heavy elements' by next to nothing, and Bi's in Bi₂Se₃ by over half.", "Where the asymmetry is near 1, the signs and Vzz's axis say little."], "values": {"sites": {"Sn": {"isomer_shift_mm_per_s": 2.12, "quadrupole_splitting_mm_per_s": -1.1, "Vzz_1e21_V_per_m2": 11.6, "asymmetry": 0.97, "Vzz_axis": "along c"}}}, "structure": {"cell": {"a": 12.459, "b": 4.605, "c": 16.674, "beta": 107.92}, "sites": [["Ba", "4i", 0.0198, 0, 0.3807], ["Ba", "4i", 0.1061, 0, 0.9252], ["Ba", "4i", 0.2296, 0, 0.2338], ["Au", "4i", 0.3732, 0, 0.4625], ["Au", "4i", 0.3918, 0, 0.9224], ["Au", "4i", 0.4899, 0, 0.7788], ["Sn", "4i", 0.2517, 0, 0.5846]], "relaxed_in": "r²SCAN", "starting_structure": "a calculated one from the Alexandria database"}, "ground_state": {"method": "r²SCAN", "program": "dft", "energy_above_hull_meV_per_atom": 74, "magnetic_order": "none"}, "notes_on_the_results": {"notes": ["By Löwdin's projections, Sn's valence shell holds 1.50 s and 2.91 p electrons, of which the p orbital along the axis of Vzz holds 0.89 electrons, and the two across it 1.01 each on average. These counts move charge from anions to cations, so they compare only between sites with like neighbours, and to about 0.03 electron. In our tests an imbalance of under 0.2 electron followed the gradient poorly. In a few test crystals an s electron was worth about +3.6 mm/s of shift, and a p electron −0.4."]}, "run_times": {"this_property": ["r²SCAN single point with electric field gradients, 2 runs (14 atoms): 23 s (225 k-points) and 43 s (432 k-points) on 16 vCPUs (AMD EPYC).", "r²SCAN single point (14 atoms, 225 k-points): 32 s on 16 vCPUs (AMD EPYC).", "Together these used 26 vCPU-minutes."]}}